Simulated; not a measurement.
{"formula": "Hf2Zr3Cu3", "space_group": "Immm", "property": "relaxed structure and formation energy", "method": {"name": "r²SCAN", "program": "dft", "known_error": "On alloys and other crystals with few anions or none in our tests, it missed measured formation enthalpies by 0.05 eV per atom and volumes by 1.5% on average. Its competing phases and elements may have used any of our builds. Put on one zero, their energies agreed within 0.13 meV per atom in nine of ten, but about one magnetic run in fifty ended in another state."}, "notes": ["A learned potential took the relaxation's first steps, and DFT finished it. No distortion of lower symmetry was looked for, except any that an order of spins or orbitals brings, so the crystal may be unstable against one.", "The values with spin–orbit coupling rest on a further run, with no atom moved and the spins started along c. All the others leave it out.", "The hull is built from a list of measured and predicted phases of these elements, in the same method. Most of those were relaxed by a learned potential and then loosely by DFT, which in a few left the potential's cell as it was.", "In our tests the cohesive energies of 22 transition metals missed by 0.4 eV per atom on average, and a compound carries its elements' errors in proportion.", "The states at the Fermi level are averaged over about 0.1 eV.", "A label such as Zr1 counts that element's sites, in the structure's order.", "The formation energy is relative to hcp Hf, ω-Zr (lower in r²SCAN than its usual form) and fcc Cu.", "Our list of phases has no other structure of this formula, so none was compared."], "caution": "Some of these results are doubtful; see the notes after them.", "structure": {"cell": {"a": 3.222, "b": 4.807, "c": 19.235}, "sites": [["Hf", "4i", 0, 0, 0.2297], ["Zr", "2a", 0, 0, 0], ["Zr", "4j", 0.5, 0, 0.3787], ["Cu", "2c", 0.5, 0.5, 0], ["Cu", "4j", 0.5, 0, 0.1153]], "relaxed_in": "r²SCAN", "before_relaxation": {"source": "a calculated one from the Alexandria database", "space_group": "Immm", "cell": {"a": 3.183, "b": 4.871, "c": 19.454}, "sites": [["Hf", "4i", 0, 0, 0.2304], ["Zr", "2a", 0, 0, 0], ["Zr", "4j", 0.5, 0, 0.3759], ["Cu", "2c", 0.5, 0.5, 0], ["Cu", "4j", 0.5, 0, 0.1143]]}}, "values": {"formation_energy_eV_per_atom": -0.06, "energy_above_hull_meV_per_atom": 88, "cohesive_energy_eV_per_atom": 5.24, "band_gap_eV": 0.0, "states_at_fermi_level_per_eV_per_atom": 0.76, "unenhanced_sommerfeld_coefficient_mJ_per_K2_per_mol_of_atoms": 1.8, "density_g_per_cm3": 9.16, "volume_Å3_per_atom": 18.62, "magnetic_order": "ferromagnetic", "kind_of_order_is_decided_in_this_method": false, "net_moment_μB_per_formula_unit": 1.73, "formation_energy_with_spin_orbit_eV_per_atom": -0.062, "band_gap_with_spin_orbit_eV": 0.0, "states_at_fermi_level_with_spin_orbit_per_eV_per_atom": 0.77, "dimensions_of_bonding": 3, "is_polar": false, "nearest_neighbours_Å": {"Hf–Cu": 2.73, "Zr–Cu": 2.74}, "neighbours": {"Hf": "2 Cu at 2.73 Å, 6 Hf (4 at 3.00 and 2 at 3.22 Å) and 4 Zr (2 at 3.18 and 2 at 3.29 Å) [anticuboctahedron]", "Zr1": "8 Cu (4 at 2.74 and 4 at 2.89 Å) and 6 Zr (2 at 3.22 and 4 at 3.35 Å)", "Zr2": "6 Cu (2 at 2.84 and 4 at 2.90 Å), 4 Hf (2 at 3.18 and 2 at 3.29 Å) and 4 Zr (2 at 3.22 and 2 at 3.35 Å)", "Cu1": "8 Zr (4 at 2.84 and 4 at 2.89 Å) and 6 Cu (2 at 3.22 and 4 at 3.27 Å)", "Cu2": "2 Hf at 2.73 Å, 6 Zr (2 at 2.74 and 4 at 2.90 Å) and 4 Cu (2 at 3.22 and 2 at 3.27 Å)"}, "lowest_mixture_of_other_formulas": [{"formula": "HfZrCu", "space_group": "I4mm", "share_of_atoms": 0.75, "formation_energy_eV_per_atom": -0.143, "structure_is_from": "OQMD"}, {"formula": "Zr7Cu10", "space_group": "Cmce", "share_of_atoms": 0.164, "formation_energy_eV_per_atom": -0.183, "structure_is_from": "the Materials Project"}, {"formula": "Zr2Cu", "space_group": "I4/mmm", "share_of_atoms": 0.086, "formation_energy_eV_per_atom": -0.128, "structure_is_from": "the Materials Project"}], "energy_above_that_mixture_meV_per_atom": 88}, "notes_on_the_results": {"notes": ["The magnetic order is undecided, since the lowest states are too close to rank with confidence. DFT often gives a metal weak moments that the real one lacks, so this one's may not be real."]}, "run_times": {"relaxation_and_ground_state": ["The learned potential PET-MAD, first guess at the structure, which DFT may not use (8 atoms): 14 s on 4 vCPUs (Intel Xeon).", "r²SCAN single point, 6 runs (8 atoms): from 14 s (288 k-points, light settings) to 51 s (288 k-points, spin-polarised, light settings) on 4 vCPUs (Intel Xeon), summing to 2.7 min.", "r²SCAN single point, 11 runs (spin-polarised): from 10 s (8 atoms, 576 k-points, light settings) to 2.9 min (32 atoms, 144 k-points, light settings) on 16 vCPUs, summing to 8.9 min.", "r²SCAN relaxation, 2 runs (spin-polarised): 56 s (8 atoms, 336 k-points, 7 steps) and 1.9 min (16 atoms, 320 k-points, 6 steps) on 16 vCPUs (Intel Xeon).", "r²SCAN single point (16 atoms, 144 k-points, spin-polarised, light settings): 2.0 min on 16 vCPUs (Intel Xeon).", "r²SCAN single point with band energies (8 atoms, 640 k-points, bands at 286 k-points, spin-polarised): 45 s on 16 vCPUs (Intel Xeon).", "r²SCAN single point with density of states (8 atoms, 120 k-points, 960-point k-mesh for the density of states, spin-polarised): 29 s on 16 vCPUs (Intel Xeon).", "r²SCAN+SOC single point with density of states (8 atoms, 120 k-points, 960-point k-mesh for the density of states): 56 s on 16 vCPUs (Intel Xeon).", "Together these used 4.4 vCPU-hours."]}}